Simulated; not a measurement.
{"material": "In₀.₆₂₅Al₀.₃₇₅Sb/Hg₀.₁₂₅Zn₀.₁₂₅Mg₀.₇₅Te on InSb(110)", "family": "junctions between semiconductors of different families", "design": {"substrate": "InSb", "face": "110", "first": "In0.625Al0.375Sb", "second": "Hg0.125Zn0.125Mg0.75Te"}, "junction": "In₀.₆₂₅Al₀.₃₇₅Sb/Hg₀.₁₂₅Zn₀.₁₂₅Mg₀.₇₅Te on InSb(110)", "substrate": "InSb", "face": "110", "method": "VASP. Each layer is strained to the substrate's lattice and relaxed in r²SCAN+rVV10. Its band edges are HSE06's, plus the shift that spin–orbit coupling gives the valence edge in r²SCAN. A superlattice of the two, relaxed in r²SCAN, lines them up. An alloy's conduction edge is the centre of its lowest unfolded valley. Its valence edge comes from the centre of its cell's three top levels, split again by the standard three-band formula, with its parents' calculated splitting under this strain and the cell's own strength of spin–orbit coupling.", "check_against_measurements": {"summary": "Against 14 measured junctions between families, the barrier for holes missed by 0.38 eV on average and by up to 0.75. Ten have germanium or its tin alloy as one side, six of them from one laboratory, and all ten steps came out too large in size. Only two join a III–V to a II–VI, and both came out about 0.2 eV too small. The other two, with silicon and copper chloride, came out 0.6 eV too small, and silicon-rich layers were left out of these rules after that was seen. Ten were measured on (001), where the offset depends on the interface's make-up, and all were calculated on (110). Barriers for electrons missed by 0.34 on average, their changes were no better than predicting none, and the gaps weren't scored.", "properties": {"barrier for holes": {"bar": "missed, with values 0.38 eV off on average against a bar of 0.34, though its error in a change is 0.17 where predicting no change has 0.49", "least_change_taken_as_resolved": "0.65 eV"}}, "failed": {"barrier for electrons": "an error in a change of 0.34 eV, against a bar of 0.17 and 0.33 for predicting no change"}}, "limits": "The atoms are at rest and the interfaces abrupt. Each layer is taken as coherent and uniform, whether or not it could be grown so. This method's gaps are mostly too small, by up to about 0.3 eV in cubic III–V compounds, 0.5 in cubic II–VI ones and 0.9 in ZnO, so it can close a narrow gap that is really open. Real interfaces between families mix and dope each other, which is left out. Against the centre of the top levels in cells of 256 atoms, in r²SCAN without spin–orbit coupling, an alloy's valence edge was mostly within 0.04 eV, but up to 0.12 too low in alloys of very unlike anions, whose highest, partly localised level lay up to 0.18 above it. The small cell also mixes the valleys, so the conduction edge can lie 0.3 eV above the cell's lowest level, and is then uncertain by about 0.1.", "definition": "A barrier is the step in energy that a carrier meets in passing from the first layer into the second, as the mean of the superlattice's two interfaces. For electrons it is the second layer's conduction edge less the first's, and for holes the first layer's valence edge less the second's.", "barriers_eV": {"HSE06": {"electrons": 0.621, "holes": 1.079}, "HSE06 with spin–orbit coupling": {"electrons": 0.621, "holes": 1.031}}, "alignment_as_calculated": "of type I, with both carriers in the first layer, though its smaller barrier is near enough to zero for the method's error to change the type", "first_layer": {"material": "In0.625Al0.375Sb", "cell": "one special quasirandom structure of 32 atoms", "unstrained_a_by_Vegards_law_A": 6.391, "mean_strain_in_plane_percent": 2.13, "strain_along_growth_axis_percent": -1.43, "mean_tensile_stress_in_plane_GPa": 2.1, "mean_bond_lengths_A": {"Al–Sb": 2.717, "In–Sb": 2.843}, "band_gap_eV": {"HSE06": 0.578, "HSE06 with spin–orbit coupling": 0.428}, "HSE06_valleys_above_conduction_edge_eV": {"Γ": [0.0], "L": [0.36, 0.36, 0.62, 0.62], "X": [1.03, 1.03, 0.91], "Δ": [0.94, 0.94, 0.95]}, "splitting_of_top_two_valence_bands_from_its_parents_under_this_strain_eV": 0.181, "small_cells_own_highest_level_above_the_valence_edge_eV": 0.009, "structure_before_relaxing": {"cell_A": [[9.231, 0.0, 0.0], [0.0, 13.054, 0.0], [0.0, 0.0, 8.925]], "symbols": ["In", "Sb", "In", "Sb", "In", "Sb", "In", "Sb", "In", "Sb", "In", "Sb", "Al", "Sb", "Al", "Sb", "In", "Sb", "In", "Sb", "Al", "Sb", "In", "Sb", "Al", "Sb", "In", "Sb", "Al", "Sb", "Al", "Sb"], "positions_A": [[0.0, 0.0, 1.116], [0.0, 1.632, 3.347], [2.308, 3.264, 3.347], [2.308, 4.895, 1.116], [0.0, 0.0, 5.578], [0.0, 1.632, 7.809], [2.308, 3.264, 7.809], [2.308, 4.895, 5.578], [0.0, 6.527, 1.116], [0.0, 8.159, 3.347], [2.308, 9.79, 3.347], [2.308, 11.422, 1.116], [0.0, 6.527, 5.578], [0.0, 8.159, 7.809], [2.308, 9.79, 7.809], [2.308, 11.422, 5.578], [4.615, 0.0, 1.116], [4.615, 1.632, 3.347], [6.923, 3.264, 3.347], [6.923, 4.895, 1.116], [4.615, 0.0, 5.578], [4.615, 1.632, 7.809], [6.923, 3.264, 7.809], [6.923, 4.895, 5.578], [4.615, 6.527, 1.116], [4.615, 8.159, 3.347], [6.923, 9.79, 3.347], [6.923, 11.422, 1.116], [4.615, 6.527, 5.578], [4.615, 8.159, 7.809], [6.923, 9.79, 7.809], [6.923, 11.422, 5.578]]}, "structure_after_relaxing": {"cell_A": [[9.231, 0.0, 0.0], [0.0, 13.054, 0.0], [0.0, 0.0, 8.909]], "symbols": ["In", "Sb", "In", "Sb", "In", "Sb", "In", "Sb", "In", "Sb", "In", "Sb", "Al", "Sb", "Al", "Sb", "In", "Sb", "In", "Sb", "Al", "Sb", "In", "Sb", "Al", "Sb", "In", "Sb", "Al", "Sb", "Al", "Sb"], "positions_A": [[0.0, -0.065, 1.089], [-0.0, 1.649, 3.342], [2.338, 3.289, 3.376], [2.406, 4.987, 1.104], [-0.0, -0.066, 5.594], [0.0, 1.691, 7.795], [2.339, 3.293, 7.762], [2.307, 5.089, 5.58], [-0.0, 6.551, 1.076], [0.0, 8.122, 3.431], [2.34, 9.727, 3.372], [2.308, 11.317, 1.032], [-0.0, 6.568, 5.603], [-0.0, 8.272, 7.701], [2.335, 9.737, 7.765], [2.404, 11.414, 5.652], [4.615, -0.066, 1.09], [4.615, 1.55, 3.436], [6.892, 3.289, 3.376], [6.825, 4.987, 1.104], [4.615, -0.06, 5.597], [4.615, 1.592, 7.703], [6.892, 3.293, 7.763], [6.924, 5.089, 5.581], [4.615, 6.552, 1.079], [4.615, 8.023, 3.339], [6.891, 9.727, 3.372], [6.923, 11.317, 1.031], [4.615, 6.559, 5.598], [4.615, 8.177, 7.792], [6.895, 9.737, 7.765], [6.827, 11.414, 5.652]]}}, "second_layer": {"material": "Hg0.125Zn0.125Mg0.75Te", "cell": "one special quasirandom structure of 32 atoms", "unstrained_a_by_Vegards_law_A": 6.417, "mean_strain_in_plane_percent": 1.71, "strain_along_growth_axis_percent": -1.61, "mean_tensile_stress_in_plane_GPa": 1.1, "mean_bond_lengths_A": {"Hg–Te": 2.853, "Mg–Te": 2.806, "Zn–Te": 2.687}, "band_gap_eV": {"HSE06": 2.278, "HSE06 with spin–orbit coupling": 2.079}, "HSE06_valleys_above_conduction_edge_eV": {"Γ": [0.0], "L": [0.86, 0.86, 1.05, 1.04], "X": [0.87, 0.92, 0.88], "Δ": [0.99, 1.02, 0.97]}, "splitting_of_top_two_valence_bands_from_its_parents_under_this_strain_eV": 0.118, "small_cells_own_highest_level_above_the_valence_edge_eV": 0.01, "structure_before_relaxing": {"cell_A": [[9.231, 0.0, 0.0], [0.0, 13.054, 0.0], [0.0, 0.0, 8.983]], "symbols": ["Zn", "Te", "Mg", "Te", "Mg", "Te", "Mg", "Te", "Mg", "Te", "Mg", "Te", "Mg", "Te", "Mg", "Te", "Hg", "Te", "Mg", "Te", "Mg", "Te", "Hg", "Te", "Mg", "Te", "Mg", "Te", "Mg", "Te", "Zn", "Te"], "positions_A": [[0.0, 0.0, 1.123], [0.0, 1.632, 3.369], [2.308, 3.264, 3.369], [2.308, 4.895, 1.123], [0.0, 0.0, 5.614], [0.0, 1.632, 7.86], [2.308, 3.264, 7.86], [2.308, 4.895, 5.614], [0.0, 6.527, 1.123], [0.0, 8.159, 3.369], [2.308, 9.79, 3.369], [2.308, 11.422, 1.123], [0.0, 6.527, 5.614], [0.0, 8.159, 7.86], [2.308, 9.79, 7.86], [2.308, 11.422, 5.614], [4.615, 0.0, 1.123], [4.615, 1.632, 3.369], [6.923, 3.264, 3.369], [6.923, 4.895, 1.123], [4.615, 0.0, 5.614], [4.615, 1.632, 7.86], [6.923, 3.264, 7.86], [6.923, 4.895, 5.614], [4.615, 6.527, 1.123], [4.615, 8.159, 3.369], [6.923, 9.79, 3.369], [6.923, 11.422, 1.123], [4.615, 6.527, 5.614], [4.615, 8.159, 7.86], [6.923, 9.79, 7.86], [6.923, 11.422, 5.614]]}, "structure_after_relaxing": {"cell_A": [[9.231, 0.0, 0.0], [0.0, 13.054, 0.0], [0.0, 0.0, 8.929]], "symbols": ["Zn", "Te", "Mg", "Te", "Mg", "Te", "Mg", "Te", "Mg", "Te", "Mg", "Te", "Mg", "Te", "Mg", "Te", "Hg", "Te", "Mg", "Te", "Mg", "Te", "Hg", "Te", "Mg", "Te", "Mg", "Te", "Mg", "Te", "Zn", "Te"], "positions_A": [[-0.023, -0.026, 1.104], [-0.018, 1.54, 3.277], [2.266, 3.217, 3.327], [2.307, 4.951, 1.119], [-0.008, -0.051, 5.6], [0.045, 1.562, 7.891], [2.296, 3.267, 7.836], [2.298, 4.923, 5.58], [-0.015, 6.537, 1.093], [0.003, 8.185, 3.347], [2.303, 9.788, 3.339], [2.184, 11.491, 1.124], [-0.011, 6.535, 5.602], [-0.081, 8.258, 7.814], [2.299, 9.796, 7.838], [2.302, 11.428, 5.588], [4.629, -0.058, 1.105], [4.594, 1.633, 3.404], [6.923, 3.167, 3.323], [6.923, 4.931, 1.158], [4.629, -0.093, 5.607], [4.588, 1.654, 7.775], [6.96, 3.226, 7.811], [6.931, 4.919, 5.519], [4.631, 6.541, 1.089], [4.619, 8.204, 3.339], [6.936, 9.791, 3.327], [7.031, 11.429, 1.036], [4.627, 6.538, 5.605], [4.711, 8.29, 7.823], [6.951, 9.817, 7.819], [6.935, 11.369, 5.648]]}}, "superlattice_before_relaxing": {"cell_A": [[9.231, 0.0, 0.0], [0.0, 13.054, 0.0], [0.0, 0.0, 35.677]], "symbols": ["In", "Sb", "In", "Sb", "In", "Sb", "In", "Sb", "In", "Sb", "In", "Sb", "Al", "Sb", "Al", "Sb", "In", "Sb", "In", "Sb", "Al", "Sb", "In", "Sb", "Al", "Sb", "In", "Sb", "Al", "Sb", "Al", "Sb", "In", "Sb", "In", "Sb", "In", "Sb", "In", "Sb", "In", "Sb", "In", "Sb", "Al", "Sb", "Al", "Sb", "In", "Sb", "In", "Sb", "Al", "Sb", "In", "Sb", "Al", "Sb", "In", "Sb", "Al", "Sb", "Al", "Sb", "Zn", "Te", "Mg", "Te", "Mg", "Te", "Mg", "Te", "Mg", "Te", "Mg", "Te", "Mg", "Te", "Mg", "Te", "Hg", "Te", "Mg", "Te", "Mg", "Te", "Hg", "Te", "Mg", "Te", "Mg", "Te", "Mg", "Te", "Zn", "Te", "Zn", "Te", "Mg", "Te", "Mg", "Te", "Mg", "Te", "Mg", "Te", "Mg", "Te", "Mg", "Te", "Mg", "Te", "Hg", "Te", "Mg", "Te", "Mg", "Te", "Hg", "Te", "Mg", "Te", "Mg", "Te", "Mg", "Te", "Zn", "Te"], "positions_A": [[0.0, 12.989, 1.089], [9.23, 1.649, 3.342], [2.338, 3.289, 3.376], [2.406, 4.987, 1.104], [9.231, 12.988, 5.594], [0.0, 1.691, 7.795], [2.339, 3.293, 7.762], [2.307, 5.089, 5.58], [9.231, 6.551, 1.076], [0.0, 8.122, 3.431], [2.34, 9.727, 3.372], [2.308, 11.317, 1.032], [9.231, 6.568, 5.603], [9.23, 8.272, 7.701], [2.335, 9.737, 7.765], [2.404, 11.414, 5.652], [4.615, 12.988, 1.09], [4.615, 1.55, 3.436], [6.892, 3.289, 3.376], [6.825, 4.987, 1.104], [4.615, 12.994, 5.597], [4.615, 1.592, 7.703], [6.892, 3.293, 7.763], [6.924, 5.089, 5.581], [4.615, 6.552, 1.079], [4.615, 8.023, 3.339], [6.891, 9.727, 3.372], [6.923, 11.317, 1.031], [4.615, 6.559, 5.598], [4.615, 8.177, 7.792], [6.895, 9.737, 7.765], [6.827, 11.414, 5.652], [0.0, 12.989, 9.998], [9.23, 1.649, 12.252], [2.338, 3.289, 12.285], [2.406, 4.987, 10.013], [9.231, 12.988, 14.503], [0.0, 1.691, 16.704], [2.339, 3.293, 16.671], [2.307, 5.089, 14.489], [9.231, 6.551, 9.985], [0.0, 8.122, 12.34], [2.34, 9.727, 12.281], [2.308, 11.317, 9.941], [9.231, 6.568, 14.512], [9.23, 8.272, 16.61], [2.335, 9.737, 16.674], [2.404, 11.414, 14.562], [4.615, 12.988, 10.0], [4.615, 1.55, 12.346], [6.892, 3.289, 12.286], [6.825, 4.987, 10.014], [4.615, 12.994, 14.507], [4.615, 1.592, 16.612], [6.892, 3.293, 16.672], [6.924, 5.089, 14.49], [4.615, 6.552, 9.988], [4.615, 8.023, 12.248], [6.891, 9.727, 12.281], [6.923, 11.317, 9.941], [4.615, 6.559, 14.508], [4.615, 8.177, 16.701], [6.895, 9.737, 16.674], [6.827, 11.414, 14.562], [9.207, 13.028, 18.923], [9.213, 1.54, 21.096], [2.266, 3.217, 21.146], [2.307, 4.951, 18.938], [9.222, 13.003, 23.419], [0.045, 1.562, 25.709], [2.296, 3.267, 25.655], [2.298, 4.923, 23.399], [9.216, 6.537, 18.912], [0.003, 8.185, 21.165], [2.303, 9.788, 21.158], [2.184, 11.491, 18.943], [9.22, 6.535, 23.421], [9.15, 8.258, 25.633], [2.299, 9.796, 25.657], [2.302, 11.428, 23.406], [4.629, 12.996, 18.924], [4.594, 1.633, 21.223], [6.923, 3.167, 21.142], [6.923, 4.931, 18.977], [4.629, 12.961, 23.426], [4.588, 1.654, 25.594], [6.96, 3.226, 25.63], [6.931, 4.919, 23.338], [4.631, 6.541, 18.908], [4.619, 8.204, 21.158], [6.936, 9.791, 21.146], [7.031, 11.429, 18.855], [4.627, 6.538, 23.424], [4.711, 8.29, 25.642], [6.951, 9.817, 25.638], [6.935, 11.369, 23.467], [9.207, 13.028, 27.852], [9.213, 1.54, 30.025], [2.266, 3.217, 30.075], [2.307, 4.951, 27.867], [9.222, 13.003, 32.348], [0.045, 1.562, 34.639], [2.296, 3.267, 34.584], [2.298, 4.923, 32.328], [9.216, 6.537, 27.841], [0.003, 8.185, 30.095], [2.303, 9.788, 30.087], [2.184, 11.491, 27.872], [9.22, 6.535, 32.35], [9.15, 8.258, 34.562], [2.299, 9.796, 34.587], [2.302, 11.428, 32.336], [4.629, 12.996, 27.853], [4.594, 1.633, 30.152], [6.923, 3.167, 30.071], [6.923, 4.931, 27.906], [4.629, 12.961, 32.355], [4.588, 1.654, 34.523], [6.96, 3.226, 34.559], [6.931, 4.919, 32.267], [4.631, 6.541, 27.837], [4.619, 8.204, 30.087], [6.936, 9.791, 30.075], [7.031, 11.429, 27.784], [4.627, 6.538, 32.353], [4.711, 8.29, 34.571], [6.951, 9.817, 34.567], [6.935, 11.369, 32.396]]}, "superlattice_after_relaxing": {"cell_A": [[9.231, 0.0, 0.0], [0.0, 13.054, 0.0], [0.0, 0.0, 35.677]], "symbols": ["In", "Sb", "In", "Sb", "In", "Sb", "In", "Sb", "In", "Sb", "In", "Sb", "Al", "Sb", "Al", "Sb", "In", "Sb", "In", "Sb", "Al", "Sb", "In", "Sb", "Al", "Sb", "In", "Sb", "Al", "Sb", "Al", "Sb", "In", "Sb", "In", "Sb", "In", "Sb", "In", "Sb", "In", "Sb", "In", "Sb", "Al", "Sb", "Al", "Sb", "In", "Sb", "In", "Sb", "Al", "Sb", "In", "Sb", "Al", "Sb", "In", "Sb", "Al", "Sb", "Al", "Sb", "Zn", "Te", "Mg", "Te", "Mg", "Te", "Mg", "Te", "Mg", "Te", "Mg", "Te", "Mg", "Te", "Mg", "Te", "Hg", "Te", "Mg", "Te", "Mg", "Te", "Hg", "Te", "Mg", "Te", "Mg", "Te", "Mg", "Te", "Zn", "Te", "Zn", "Te", "Mg", "Te", "Mg", "Te", "Mg", "Te", "Mg", "Te", "Mg", "Te", "Mg", "Te", "Mg", "Te", "Hg", "Te", "Mg", "Te", "Mg", "Te", "Hg", "Te", "Mg", "Te", "Mg", "Te", "Mg", "Te", "Zn", "Te"], "positions_A": [[-0.001, 13.012, 1.162], [9.243, 1.759, 3.34], [2.349, 3.418, 3.349], [2.427, 4.978, 0.986], [9.238, 13.077, 5.589], [0.003, 1.768, 7.807], [2.341, 3.373, 7.774], [2.31, 5.175, 5.592], [9.272, 6.507, 1.222], [0.012, 8.223, 3.46], [2.348, 9.844, 3.393], [2.305, 11.394, 1.051], [9.237, 6.662, 5.626], [9.235, 8.363, 7.723], [2.336, 9.828, 7.8], [2.408, 11.5, 5.691], [4.61, 13.0, 1.215], [4.609, 1.654, 3.476], [6.893, 3.363, 3.437], [6.827, 5.042, 1.167], [4.619, 13.075, 5.618], [4.62, 1.675, 7.718], [6.897, 3.374, 7.794], [6.928, 5.184, 5.621], [4.594, 6.561, 1.163], [4.613, 8.113, 3.359], [6.892, 9.819, 3.365], [6.92, 11.372, 1.011], [4.616, 6.651, 5.619], [4.619, 8.272, 7.806], [6.902, 9.83, 7.784], [6.834, 11.496, 5.661], [0.002, 13.078, 10.027], [9.232, 1.762, 12.276], [2.345, 3.396, 12.317], [2.41, 5.074, 10.027], [9.232, 13.095, 14.519], [-0.002, 1.61, 16.856], [2.265, 3.283, 16.632], [2.301, 5.189, 14.543], [9.233, 6.635, 9.998], [0.002, 8.195, 12.353], [2.344, 9.798, 12.313], [2.309, 11.4, 9.978], [9.231, 6.691, 14.553], [9.231, 8.331, 16.673], [2.305, 9.816, 16.64], [2.394, 11.52, 14.565], [4.619, 13.068, 10.009], [4.617, 1.649, 12.34], [6.889, 3.394, 12.322], [6.826, 5.077, 10.039], [4.616, 13.075, 14.48], [4.616, 1.695, 16.56], [6.965, 3.285, 16.623], [6.93, 5.192, 14.54], [4.618, 6.64, 9.992], [4.617, 8.089, 12.257], [6.891, 9.799, 12.312], [6.927, 11.398, 9.97], [4.615, 6.686, 14.556], [4.613, 8.328, 16.692], [6.924, 9.812, 16.652], [6.838, 11.518, 14.572], [9.223, 12.974, 18.871], [9.23, 1.443, 21.108], [2.293, 3.105, 21.184], [2.31, 4.895, 19.012], [9.22, 12.9, 23.407], [0.039, 1.47, 25.682], [2.288, 3.169, 25.634], [2.304, 4.843, 23.397], [9.233, 6.54, 18.861], [0.005, 8.1, 21.169], [2.298, 9.694, 21.11], [2.212, 11.366, 18.844], [9.225, 6.447, 23.41], [9.155, 8.165, 25.619], [2.301, 9.703, 25.599], [2.312, 11.343, 23.349], [4.616, 13.074, 18.714], [4.618, 1.538, 21.184], [6.94, 3.091, 21.143], [6.921, 4.904, 18.994], [4.635, 12.899, 23.388], [4.579, 1.559, 25.577], [6.951, 3.14, 25.61], [6.933, 4.844, 23.32], [4.614, 6.535, 18.877], [4.616, 8.125, 21.169], [6.939, 9.688, 21.157], [7.013, 11.357, 18.871], [4.629, 6.459, 23.421], [4.706, 8.195, 25.641], [6.95, 9.723, 25.627], [6.928, 11.282, 23.456], [9.207, 12.936, 27.825], [9.214, 1.452, 29.99], [2.274, 3.128, 30.033], [2.306, 4.866, 27.836], [9.196, 12.893, 32.292], [-0.006, 1.604, 34.471], [2.318, 3.193, 34.5], [2.293, 4.848, 32.253], [9.216, 6.457, 27.836], [-0.002, 8.101, 30.086], [2.284, 9.71, 30.052], [2.181, 11.388, 27.824], [9.197, 6.424, 32.314], [9.129, 8.169, 34.531], [2.304, 9.667, 34.537], [2.299, 11.334, 32.306], [4.627, 12.899, 27.843], [4.602, 1.55, 30.138], [6.93, 3.097, 30.039], [6.92, 4.857, 27.88], [4.627, 12.889, 32.34], [4.607, 1.571, 34.526], [6.908, 3.357, 34.705], [6.918, 4.831, 32.215], [4.625, 6.467, 27.85], [4.601, 8.13, 30.099], [6.93, 9.69, 30.063], [7.03, 11.33, 27.776], [4.629, 6.418, 32.321], [4.704, 8.106, 34.624], [6.919, 9.757, 34.618], [6.908, 11.254, 32.379]]}, "run_times": ["r²SCAN+rVV10 relaxation of a strained layer in VASP, 2 runs (32 atoms): 1,404 to 3,912 s each on 16 vCPUs (AMD EPYC, Intel Xeon).", "r²SCAN and HSE06 levels of a strained layer in VASP, 2 runs (32 atoms): 1,728 to 2,071 s each on 16 vCPUs (AMD EPYC).", "r²SCAN levels of a strained layer, without and with spin–orbit coupling, in VASP, 2 runs (32 atoms): 871 to 1,101 s each on 16 vCPUs (AMD EPYC, Intel Xeon).", "r²SCAN relaxation of the superlattice in VASP (128 atoms): 2,522 s on 60 vCPUs (Intel Xeon)."]}